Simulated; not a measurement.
{"formula": "SrCa2Bi2", "space_group": "P-3m1", "property": "surface energy and band edges", "of": {"face": "(0 1 -1 1)", "termination": "Ca, with half a plane of Sr at 0.08 Å and Bi at 1.78 Å beneath it as cut"}, "method": {"name": "r²SCAN+rVV10 on a slab", "program": "dft"}, "notes": ["The cut isn't flat, but goes round some atoms.", "The cut breaks 8.4 Ca–Bi (3.15 to 3.30 Å) and 6.3 Sr–Bi (3.54 Å) bonds per nm², besides 8.4 Ca–Ca (3.81 Å) and 6.3 Sr–Ca (4.14 Å) contacts, for the two new faces together.", "The slab is bare and stoichiometric. A learned potential (PET-OMat) chose its cut and starting positions, from which r²SCAN+rVV10 relaxed it, with its middle held.", "The values leave out spin–orbit coupling.", "The remaining notes are on the crystal's structure and ground state.", "Without spin–orbit coupling, the gap in r²SCAN+rVV10 of a compound of Pb, Bi or Po can be far wider than the real one, as it is in PbTe and Bi₂Te₃.", "With spin–orbit coupling a gap in r²SCAN+rVV10 is usually too narrow, so it needn't be nearer the real one than the gap without."], "caution": "Some of these results are doubtful; see the notes after them.", "values": {"surface_energy_J_per_m2": null, "ionisation_energy_eV": null, "electron_affinity_eV": null}, "structure": {"cell": {"a": 5.196, "c": 8.036}, "sites": [["Sr", "1a", 0, 0, 0], ["Ca", "2d", "1/3", "2/3", 0.3542], ["Bi", "2d", "1/3", "2/3", 0.765]], "relaxed_in": "r²SCAN+rVV10", "starting_structure": "a calculated one from the Alexandria database", "slab": {"atoms": 40, "thickness_A": 15.7, "surface_cell": {"a": 5.2, "b": 18.42, "gamma": 90.0}}}, "ground_state": {"method": "r²SCAN+rVV10", "program": "dft", "energy_above_hull_meV_per_atom": 0, "magnetic_order": "none"}, "notes_on_the_results": {"notes": ["More than 3.5 Å below the face, neighbouring atoms move 0.7 Å against each other as the slab relaxes, so it may no longer be a piece of this crystal. So its figures are unreliable, and none is given as a value."], "on_the_method": {"known_error": "None applies, since it gives no value."}}, "run_times": {"this_property": ["The learned potential PET-OMat, first guess at the structure, which DFT may not use (5 atoms): 9 s on 4 vCPUs (AMD EPYC).", "The learned potential PET-OMat, screening and relaxations of candidate slabs, 3 runs (at most 128 atoms): from 16 s (1 face) to 2.9 min (12 faces) on 16 vCPUs (AMD EPYC), summing to 4.2 min.", "r²SCAN+rVV10 relaxation in a fixed cell, 4 runs (cell with vacuum): from 8 s (15 atoms, 16 k-points, 2 steps) to 33 s (40 atoms, 4 k-points, 4 steps) on 16 vCPUs (AMD EPYC), summing to 89 s.", "r²SCAN+rVV10 relaxation in a fixed cell (10 atoms, 16 k-points, cell with vacuum, 4 steps): 15 s on 4 vCPUs (AMD EPYC).", "r²SCAN+rVV10 single point, 3 runs (cell with vacuum): from 13 s (20 atoms, 16 k-points) to 32 s (40 atoms, 8 k-points) on 16 vCPUs (AMD EPYC), summing to 70 s.", "r²SCAN+rVV10 single point, 7 runs: from 5 s (5 atoms, 48 k-points) to 29 s (20 atoms, 9 k-points, cell with vacuum) on 4 vCPUs (AMD EPYC), summing to 99 s.", "r²SCAN+rVV10 single point with band energies, 2 runs (16 k-points, cell with vacuum): 10 s (15 atoms, bands at 12 k-points) and 35 s (30 atoms, bands at 18 k-points) on 16 vCPUs (AMD EPYC).", "r²SCAN+rVV10 single point with band energies, 2 runs (5 atoms, bands at 1 k-point): 5 s (48 k-points) and 6 s (108 k-points) on 4 vCPUs (AMD EPYC).", "HSE06 single point with band energies (5 atoms, 108 k-points, bands at 2 k-points): 16 s on 16 vCPUs (AMD EPYC).", "HSE06 single point, 2 runs (9 k-points, cell with vacuum): 13 s (10 atoms) and 37 s (20 atoms) on 16 vCPUs (AMD EPYC).", "Together these used 2.5 vCPU-hours.", "These runs were for 3 cuts of its faces together."]}}